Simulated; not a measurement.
{"formula": "CsHBrCl", "space_group": "Ima2", "property": "refractive index and optical absorption", "method": {"name": "r²SCAN+rVV10 by independent particles, moved to HSE06's gap, without excitons, local fields, phonons or spin–orbit coupling", "program": "dft", "known_error": "In our tests on 54 crystals with direct gaps over 1.2 eV, it missed the refractive index measured below the gap by 3% on average, while Abbe numbers were about a quarter too high, and absorption near the edge was often only half the measured."}, "notes": ["The onsets rest on HSE06's gap, which is too narrow in such halides, and leave out excitons, which lower a real edge and so take back part of that error. In our tests on five, that gap lay from 1.5 eV under the measured edge of absorption to 0.3 above it.", "The remaining notes are on the crystal's structure and ground state.", "The gap of a halide in r²SCAN+rVV10 is typically 25 to 35% too narrow, by our tests."], "caution": "Some of these results are doubtful; see the notes after them.", "structure": {"cell": {"a": 8.937, "b": 7.47, "c": 7.516}, "sites": [["Cs", "4a", 0, 0, 0], ["H", "4b", 0.25, 0.0257, 0.4707], ["Br", "4b", 0.25, 0.646, 0.1475], ["Cl", "4b", 0.25, 0.1638, 0.3364]], "relaxed_in": "r²SCAN+rVV10", "starting_structure": "a calculated one, made by putting other elements into a structure from the Materials Project or the Crystallography Open Database and relaxing it with the learned potential PET-OMat"}, "values": {"refractive_index_at_long_wavelengths": 1.66, "electronic_permittivity": 2.75, "refractive_index_at_589_nm": 1.68, "refractive_index_at_589_nm_by_polarisation": {"along a": 1.61, "along b": 1.71, "along c": 1.72}, "birefringence_at_long_wavelengths": 0.095, "birefringence_at_589_nm": 0.103, "abbe_number": 40, "onset_of_direct_absorption_at_1_per_μm_eV": 6.02, "onset_above_band_gap_eV": 0.16, "onset_of_direct_absorption_at_10_per_μm_eV": 6.77, "direct_absorption_at_589_nm_per_μm": 0, "efficiency_of_an_ideal_solar_cell_0.5_μm_thick_by_direct_absorption_percent": 0.0}, "ground_state": {"method": "r²SCAN+rVV10", "program": "dft", "energy_above_hull_meV_per_atom": 3, "magnetic_order": "none"}, "notes_on_the_results": {"notes": ["Every transition is moved up by 0.67 eV, which makes the least direct gap 5.86 eV, as in HSE06. That is also its band gap.", "The transition across r²SCAN+rVV10's least direct gap, at Γ, is allowed: its Kane energy 2|p|²/m is 1.22 eV, as a mean over polarisations (0.00 along a, 0.00 along b and 3.7 along c). Another strong transition lies only 0.14 eV higher, and isn't counted.", "Some polarisation reaches 1 per μm at 5.90 eV, and at 6.17 eV all of them do, a spread of 0.27 eV. By axis, it is first reached at 6.17 eV along a, 6.03 eV along b and 5.90 eV along c.", "Up to 13 eV, the mean ε₂, smoothed by 0.1 eV, has a peak of 4.8 at 8.0 eV.", "Spin–orbit coupling, which is left out, narrows the least direct gap by 0.11 eV, and may move the onsets by as much."]}, "run_times": {"this_property": ["HSE06 single point with band energies (8 atoms, 3×3×3 k-mesh, bands at 5 k-points): 14 s on 16 vCPUs (AMD EPYC).", "r²SCAN+rVV10 single point with independent-particle optics (8 atoms, 4×4×4 k-mesh, 69 bands, k·p interpolation between the k-points): 41 s on 4 vCPUs (AMD EPYC).", "r²SCAN+rVV10 single point with independent-particle optics (8 atoms, 4×4×4 k-mesh, 1 k-point for the optics, 25 empty bands): 29 s on 4 vCPUs (AMD EPYC).", "Together these used 8.4 vCPU-minutes."]}}